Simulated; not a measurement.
{"series": "SiH2Cl2* → SiH2Cl* + Cl* on CoSi(100)", "what_changes": "the layer that covers the face", "about": "These values are gathered from the members' own records, and the series may have further members that aren't given here. A pair of members is compared in the methods that have both. The methods disagree on it if two put it in opposite orders, each by more than any stated margin, and it's otherwise too close to tell if one is within that margin. Signs are counted likewise. A percentage is null where the mean size is within the margin. Agreement between methods doesn't show that they're right.", "quantities": [{"quantity": "the top above the free molecule, in eV", "methods_and_checks": ["Plane-wave PAW DFT. rev-vdW-DF2 made the structures and vibrations, from starts that learned potentials proposed, and r²SCAN+rVV10, optB88-vdW and RPBE are single points on those structures. optB88-vdW is close kin to rev-vdW-DF2, so their agreement shows little. RPBE has no dispersion, so it binds large fragments too weakly, to the slab and to each other. A star marks what is adsorbed. Energies are electronic, with no zero-point energy unless they say so. PET-MAD ran with D3 dispersion. A covered cell keeps its whole layer, and no barrier to getting through that is counted. Against 15 barriers of small molecules on Ru, Rh, Ir and NiAl, derived from measurements (three are those of functionals that match molecular beams, one of them RPBE), the mean absolute error was 0.41 eV (46% of the mean size) in rev-vdW-DF2, 0.50 (55%) in r²SCAN+rVV10, 0.35 (39%) in optB88-vdW and 0.16 (18%) in RPBE. On average rev-vdW-DF2 put the 7 from the gas 0.56 eV (77%) too low, the 5 splittings on the surface 0.29 eV (31%) too low and the 3 recombinations 0.28 eV (22%) too high. In rev-vdW-DF2, 29 differences between them of over 0.2 eV (0.87 on average) were 58% off, and 86% had the right sign. So rev-vdW-DF2 missed our pass mark (0.2 eV and 25%, with differences under 50% off and 85% right in sign). RPBE met it. Trends between faces are barely tested. No measured case had a halogen, a precursor or a large ligand, or was on Mo or a silicide. That check is of clean faces. Among spectators only two values were checked, water's binding among O on Ru and CO's barrier to burning among O on Rh (with 0.44 of a layer, against the measured 0.5), and the mean absolute error was 0.18 eV (20% of the mean size) in rev-vdW-DF2, 0.33 (37%) in r²SCAN+rVV10, 0.18 (21%) in optB88-vdW and 0.27 (30%) in RPBE. These are too few for a pass."], "members": [{"member": "none", "rev-vdW-DF2": -1.24, "r²SCAN+rVV10": -1.42, "optB88-vdW": -1.19, "RPBE": -0.34}, {"member": "iPr-dad*, 1 in the cell, or 0.6 a nm² (iPr-dad is 1,4-diisopropyl-1,4-diazabutadiene, C8H16N2)", "note": "Its own record lists doubts.", "rev-vdW-DF2": -1.45, "r²SCAN+rVV10": -1.65, "optB88-vdW": -1.42, "RPBE": -0.19}, {"member": "iPr-amd*, 2 in the cell, or 1.3 a nm² (iPr-amd is N,N'-diisopropylacetamidinate, C8H17N2)", "note": "Its own record lists doubts.", "rev-vdW-DF2": -1.19, "r²SCAN+rVV10": -1.45, "optB88-vdW": -1.13, "RPBE": 0.44}, {"member": "(Cp)*, 3 in the cell, or 1.9 a nm² (Cp is cyclopentadienyl, C5H5)", "note": "Its own record lists doubts.", "rev-vdW-DF2": -1.38, "r²SCAN+rVV10": -1.56, "optB88-vdW": -1.36, "RPBE": -0.26}, {"member": "(EtCp)*, 3 in the cell, or 1.9 a nm² (EtCp is ethylcyclopentadienyl, C7H9)", "note": "Its own record lists doubts.", "rev-vdW-DF2": -1.1, "r²SCAN+rVV10": -1.23, "optB88-vdW": -1.1, "RPBE": -0.03}, {"member": "acac*, 4 in the cell, or 2.6 a nm² (acac is acetylacetonate, C5H7O2)", "note": "Its own record lists doubts.", "rev-vdW-DF2": 0.43, "r²SCAN+rVV10": 0.25, "optB88-vdW": 0.45, "RPBE": 1.69}, {"member": "Me-amd*, 5 in the cell, or 3.2 a nm² (Me-amd is N,N'-dimethylacetamidinate, C4H9N2)", "note": "Its own record lists doubts. ", "rev-vdW-DF2": -0.07, "r²SCAN+rVV10": -0.27, "optB88-vdW": -0.13, "RPBE": 2.14}, {"member": "CH2CHCH2*, 4 in the cell, or 3.4 a nm²", "note": "Its own record lists doubts. ", "rev-vdW-DF2": -0.66, "r²SCAN+rVV10": -0.88, "optB88-vdW": -0.62, "RPBE": 1.06}, {"member": "CO*, 4 in the cell, or 3.4 a nm²", "note": "Its own record lists doubts.", "r²SCAN+rVV10": -1.35, "optB88-vdW": -1.02, "RPBE": 0.05}, {"member": "PF3*, 5 in the cell, or 4.3 a nm²", "note": "Its own record lists doubts.", "rev-vdW-DF2": -0.1, "r²SCAN+rVV10": -0.4, "optB88-vdW": -0.07, "RPBE": 1.61}, {"member": "Cl*, 10 in the cell, or 8.5 a nm²", "note": "Its own record lists doubts. ", "rev-vdW-DF2": 2.34, "r²SCAN+rVV10": 2.2, "optB88-vdW": 2.89, "RPBE": 4.41}, {"member": "Si*, 16 in the cell, or 13.7 a nm²", "note": "Its own record lists doubts.", "rev-vdW-DF2": 0.21, "r²SCAN+rVV10": 0.32, "optB88-vdW": 0.18, "RPBE": 0.97}, {"member": "Co*, 24 in the cell, or 20.5 a nm²", "note": "The saddle's mode hardly changes the reacting Cl–Si distance, so it's mainly another motion, such as a turn, a slide or an approach to the slab. Its own record lists doubts.", "rev-vdW-DF2": -0.59, "optB88-vdW": -0.64, "RPBE": 0.37}]}]}